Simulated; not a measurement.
{"formula": "Cr5B2P", "space_group": "I4/mcm", "property": "phonon-limited electrical resistivity", "method": {"name": "An attempt at harmonic phonons and their coupling to the electrons by linear response in r²SCAN, without spin–orbit coupling, and then at the Boltzmann equation, whose result our own script scales to the converged plasma energy", "program": "dft", "known_error": "In our tests it gave 0.35 to 1.6 times the measured resistivities of 37 compounds, and typically 0.85 times."}, "notes": ["Spin fluctuations are left out, and if they are strong here they would add to the resistivity.", "The remaining notes are on the crystal's structure and ground state.", "r²SCAN puts the magnetic metals Cr, Fe and Co too low in energy beside many of their compounds, so one that has been made can seem unstable, most of all where that element is among its competing phases.", "r²SCAN can give a metal moments that are too large, or that the real one lacks, and can choose the wrong order."], "caution": "Some of these results are doubtful; see the notes after them.", "values": {"resistivity_300K_microohm_cm": null}, "structure": {"cell": {"a": 5.594, "c": 10.284}, "sites": [["Cr", "4c", 0, 0, 0], ["Cr", "16l", 0.171, 0.671, 0.138], ["B", "8h", 0.3835, 0.8835, 0], ["P", "4a", 0, 0, 0.25]], "relaxed_in": "r²SCAN", "starting_structure": "a calculated one from the Materials Project"}, "ground_state": {"method": "r²SCAN", "program": "dft", "energy_above_hull_meV_per_atom": 11, "magnetic_order": "ferrimagnetic", "kind_of_order_is_decided_in_this_method": false}, "notes_on_the_results": {"notes": ["No value is given. The ground state has moments, which a run in PBEsol didn't keep, and this calculation is of the crystal without them.", "The run's numbers follow all the same. They may be far off.", "The DFT code relaxed the crystal again in r²SCAN, where its volume is 3.4% smaller. Linear response gave its harmonic phonons and their coupling to the electrons, on a mesh that stands for a supercell 11 Å wide. The electrons' smearing of 0.4 eV, with which the phonons were calculated, can hide a weak charge-density wave. For the sums over the Fermi surface, the phonons and their coupling were interpolated onto a much denser mesh.", "By the Boltzmann equation, phonons give a perfect crystal 57.3 μΩ cm at 300 K, as the inverse of its mean conductivity. It is 60.0 in the plane of a and b, and 52.7 along c.", "Carriers, in r²SCAN: a plasma energy of 3.60 eV, 0.92 states per eV per atom at the Fermi level, and a root mean square speed of 0.23 × 10⁶ m/s. The plasma energy is a root mean square over directions. It is 3.55 in the plane of a and b, and 3.71 along c.", "Scattering: λ = 0.67, and λ_tr = 0.70 with each collision counted by how much it turns the current. Half of λ_tr comes from phonons under 26.7 meV. The lifetime, by Drude's formula, is 6.57 fs.", "In μΩ cm, the resistivity is 1207 λ_tr over the square of the plasma energy in eV, times 0.89 for how fully 300 K excites the phonons, and times 0.99 for the rest: the current favours the states that scatter least, and the bands change within kT of the Fermi level. With only the temperature and the phonons' excitation changed, as in Ziman's formula, it rises by 0.408% per K at 300 K, and falls to 4.85 μΩ cm at 77 K, where that formula errs high. Half of the resistivity at 77 K comes from phonons under 23.6 meV.", "The mean free path, weighted by the current, is 1.83 nm. That is so short that a real crystal's resistivity would begin to saturate, below this value. A square wire 8 nm wide along c, the best of three directions at right angles, would have 59.8 μΩ cm, if its walls scatter every electron diffusely. Wires in other directions may differ: in our two tests on cubic metals, they gave up to 7% more in NiAl, and about twice as much in ReO₃.", "By Drude's formula, the resistivity is scaled from the plasma energy on the Fermi surface's mesh to the converged one. The mean free path isn't scaled, and its change with the mesh isn't given. With an eighth of the points on the mesh for the Fermi surface, the resistivity comes out within 1%, and the wire's differs by under 1%. The full mesh's density of states is within 3% of the converged one. The phonons' own mesh wasn't refined.", "The remaining notes are on the crystal's structure and ground state.", "The magnetic order is undecided, since the lowest states are too close to rank with confidence."]}, "run_times": {"this_property": ["r²SCAN single point, 2 runs (16 atoms): 4 s (75 k-points) and 10 s (600 k-points) on 4 vCPUs (AMD EPYC).", "r²SCAN relaxation (16 atoms, 245 k-points, 6 steps): 10 s on 16 vCPUs (Intel Xeon).", "r²SCAN DFPT electron–phonon coupling with its ground state, Boltzmann resistivity and Eliashberg equations (16 atoms, 6×6×6 k-mesh, 2×2×2 q-mesh, 16×16×16 fine k- and q-mesh): 21 min on 60 vCPUs (AMD EPYC).", "Together these used 21 vCPU-hours."]}}